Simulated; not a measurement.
{"formula": "YInO3", "space_group": "Pnma", "property": "orbital make-up of the electronic states", "method": {"name": "r²SCAN, with Löwdin's projections of the states", "program": "our DFT code", "known_error": "In our tests on 61 crystals, our DFT code and VASP agreed within 0.05 eV on a centre and 1 point on a share nine times in ten, but another choice of orbitals often changes a share by 10 to 60% of itself, and typically moves a centre by 0.1 eV, or by 0.3 for an early metal's d and 0.7 for a metal's p."}, "notes": ["Our DFT code projects the states on free atoms' orbitals, made orthogonal by Löwdin's method, and our own script averages over energy, so counts and shares are approximate.", "A shell's centre is the mean energy of the middle 80% of its filled states, over all its element's atoms, and its marks are the means around their 10% and 90% points. Its count includes its share of the bonds, so a formally empty shell has one too.", "What a shell has below the lowest energy that is counted, as in the 2s bands of N, O and F, is left out, so its count can be short.", "Energies are from the valence-band top, and states are counted down to −12 eV, or −17 for In 5s. A shell may have gaps between its marks, so its centre is a mean and needn't be a level. Weight in a distant band can pull a mark far out, and the centre too.", "The shares of the highest filled and the lowest empty state are means over any states that are degenerate with them. Those within 0.3 eV can differ, since a flatter band nearby can outweigh that state.", "The d shell of Y is wide enough to take in part of the neighbours' states, so its weight in the filled states can be too high.", "These states are calculated without spin–orbit coupling, which would split In 5p.", "The remaining notes are on the crystal's structure and ground state.", "The gap in r²SCAN is typically 20 to 30% too narrow, by our tests."], "caution": "Some of these results are doubtful; see the notes after them.", "values": {"filled_shells": {"Y 4d": {"electrons_per_atom": 1.2, "centre_eV": -2.39, "lower_mark_eV": -4.6, "upper_mark_eV": -0.9}, "In 5s": {"electrons_per_atom": 0.5, "centre_eV": -4.83, "lower_mark_eV": -8.2, "upper_mark_eV": -2.8}, "In 5p": {"electrons_per_atom": 0.7, "centre_eV": -2.88, "lower_mark_eV": -4.1, "upper_mark_eV": -1.5}, "O 2p": {"electrons_per_atom": 5.0, "centre_eV": -1.74, "lower_mark_eV": -3.9, "upper_mark_eV": -0.5}}, "shares_within_0.3_eV_of_the_valence_band_top_percent": {"O 2p": 93, "Y 4d": 1, "the rest": 6}, "shares_within_0.3_eV_of_the_conduction_band_bottom_percent": {"In 5s": 35, "O 2p": 15, "In 5p": 1, "Y 4d": 1, "the rest": 48}, "shares_of_the_highest_filled_state_percent": {"O 2p": 93, "the rest": 7}, "shares_of_the_lowest_empty_state_percent": {"In 5s": 35, "O 2p": 13, "the rest": 52}}, "structure": {"cell": {"a": 5.809, "b": 8.117, "c": 5.483}, "sites": [["Y", "4c", 0.065, 0.25, 0.4771], ["In", "4a", 0, 0, 0], ["O", "4c", 0.4309, 0.25, 0.6429], ["O", "8d", 0.1913, 0.5744, 0.6872]], "relaxed_in": "r²SCAN", "starting_structure": "a calculated one from the Materials Cloud three-dimensional crystals database, as copied in the data set Massive Atomic Diversity"}, "ground_state": {"method": "r²SCAN", "program": "our DFT code", "energy_above_hull_meV_per_atom": 44, "magnetic_order": "none"}, "notes_on_the_results": {"notes": ["The rest of the states lies in shells that aren't named, such as most elements' outer s, or in no orbital, as between the atoms. At the conduction-band bottom it is so large that the named shells are a poor description. Most metals' empty p shells aren't projected on, so their neighbours' counts and shares take in part of that weight.", "The remaining notes are on the crystal's structure and ground state.", "Another structure of this formula, a measured one (COD 4031663) in space group P6_3cm, lies 40 meV per atom below the crystal."]}, "run_times": {"this_property": ["Our DFT code, r²SCAN single point with density of states (20 atoms, 75 k-points, 700-point k-mesh for the density of states): 19 s on 16 vCPUs (AMD EPYC)."]}}